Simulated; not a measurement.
{"formula": "NaF", "space_group": "Fm-3m", "property": "a structure, formation energy and energy above competing phases from up to four learned potentials", "method": {"name": "a look by learned potentials, starting from the crystal as relaxed in r²SCAN", "program": "UPET 0.3.1; MACE 0.3.16; ASE 3.30", "run_in": "the learned potential PET-MAD", "as_run": ["Learned potentials relaxed the crystal again, with its symmetry kept, so the structure and all values here come from their relaxations and not from DFT's. They give no moments and no gap. This is PET-MAD's structure."], "in_general": "Up to four learned potentials, and not DFT, relax the crystal, its elements and its likeliest competing phases: PET-MAD 1.6 and PET-OMATPES, which learned r²SCAN, and PET-OMat and MACE-MPA-0, which learned PBE. The first that suits it gives the values. None has dispersion or tells magnetic orders apart. For nine in ten dense, nonmagnetic crystals, volume was within 1% of r²SCAN's, and energy above competing phases within 25 meV per atom. ASE relaxes each structure, and our own scripts compare their energies. A gas is taken as a solid, with a fixed correction to r²SCAN's gas in the potentials that learned that functional."}, "notes": ["potential | learned from | space group | volume (Å³ per atom) | formation energy (eV per atom) | height above the lowest mixture (meV per atom)", "Fixed settings of the potentials' relaxations of a crystal and its competing phases, unless a run says otherwise: BFGS moves the atoms and the cell together, in steps of up to 0.15 Å, until the forces are under 0.003 eV/Å or ten energies in a row lie within 0.04 meV per atom. It stops after 300 steps, or fewer in a cell of over 20 atoms, and has then settled only if its energy moved by under 2 meV per atom in the last fifth of those steps."], "values": {"volume_in_a_learned_potential_at_its_own_relaxed_structure_in_Å³_per_atom": 12.12, "formation_energy_in_a_learned_potential_at_its_own_relaxed_structures_in_eV_per_atom": -2.962, "energy_above_competing_phases_in_a_learned_potential_at_its_own_relaxed_structures_in_meV_per_atom": -635}, "structure": {"cell": {"a": 4.594}, "sites": [["Na", "4a", 0, 0, 0], ["F", "4b", 0.5, 0.5, 0.5]], "relaxed_in": "r²SCAN", "starting_structure": "a measured one from the Crystallography Open Database"}, "notes_on_the_results": {"notes": ["Learned potentials relaxed the crystal again, with its symmetry kept, so the structure and all values here come from their relaxations and not from DFT's. They give no moments and no gap. This is PET-MAD's structure.", "Relaxed NaF: space group Fm-3m, 2 atoms in the primitive cell, 12.12 Å³ per atom, 2.88 g/cm³", "{\"group\": \"Fm-3m\", \"cell\": {\"a\": 4.594}, \"sites\": [[\"Na\", \"4a\", 0, 0, 0], [\"F\", \"4b\", 0.5, 0.5, 0.5]]}", "Neighbours: Na has 6 F at 2.30 Å [NaF₆ octahedron]. F has 6 Na at 2.30 Å. The shortest Na–Na distance is 3.25 Å.", "PET-MAD | r²SCAN | Fm-3m | 12.12 | −2.962 | −635", "PET-OMATPES | r²SCAN | Fm-3m | 11.93 | −2.983 | −637", "PET-OMat | PBE | Fm-3m | 12.93 | −2.720 | −571", "MACE-MPA-0 | PBE | Fm-3m | 13.33 | −2.705 | −552", "Each potential's energies are on its own scale. It relaxed the elements too, and the listed phases that were likeliest to compete: 2 compounds of other formulas. In PET-MAD the energy above these competing phases is −635 meV per atom, which is the height above the mixture.", "In each potential, the lowest mixture is 70% Na₄F₃ (from Alexandria, space group R-3m) and 30% NaF₂ (from Alexandria, space group I4/mmm, relaxed from C2/m), by atoms.", "Relaxing the crystal took 0 steps in PET-MAD, 2 steps in PET-OMATPES, 3 steps in PET-OMat and 3 steps in MACE-MPA-0."]}, "run_times": {"this_calculation": ["The learned potentials MACE-MPA-0, PET-MAD, PET-OMat and PET-OMATPES, relaxation in each, 6 runs: from 14 s (2 atoms) to 28 s (4 atoms) on 4 vCPUs (AMD EPYC), summing to 1.9 min."]}}